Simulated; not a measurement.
{"formula": "Co2IrSi", "space_group": "F-43m", "property": "plasma frequency and Fermi velocity", "method": {"name": "r²SCAN", "program": "The DFT code and BoltzTraP2 26.3.1", "known_error": "In our tests on 28 metals, its plasma frequencies missed the measured ones by 13% in the median and were mostly too high, most of all in the magnets Fe and FeSn, at 1.7 and 2.6 times the measured."}, "notes": ["BoltzTraP2 interpolated the bands from 349 irreducible k-points. The sums over the Fermi surface are at 300 K, without spin–orbit coupling. The plasma frequency is Drude's, unscreened. All electrons are taken to have one mean free path λ, which isn't calculated. Correlations that make electrons heavier are left out.", "These are the figures of the magnetic order that is given, and can change much with that order.", "The remaining notes are on the crystal's structure and ground state.", "r²SCAN puts the magnetic metals Cr, Fe and Co too low in energy beside many of their compounds, so one that has been made can seem unstable, most of all where that element is among its competing phases.", "r²SCAN can give a metal moments that are too large, or that the real one lacks, and can choose the wrong order."], "caution": "The crystal's structure or ground state is in some doubt; see the notes after the results.", "values": {"plasma_frequency_eV": 5.23, "rms_fermi_velocity_1e5_m_per_s": 4.46, "resistivity_times_mean_free_path_1e-16_ohm_m2": 12.5, "spin_polarisation_of_current_percent": 94}, "structure": {"cell": {"a": 5.752}, "sites": [["Co", "4a", 0, 0, 0], ["Co", "4c", 0.25, 0.25, 0.25], ["Ir", "4b", 0.5, 0.5, 0.5], ["Si", "4d", 0.75, 0.75, 0.75]], "relaxed_in": "r²SCAN", "starting_structure": "a calculated one from the Alexandria database"}, "ground_state": {"method": "r²SCAN", "program": "dft", "energy_above_hull_meV_per_atom": 76, "magnetic_order": "ferromagnetic"}, "notes_on_the_results": {"notes": ["The mean plasma frequency is 5.16 eV for the majority spin and 0.88 eV for the minority spin, which add in squares. In these sums the two spins have 0.18 and 0.44 states per eV and atom, with root-mean-square velocities of 8.14 and 0.89 × 10⁵ m/s. With one relaxation time, the current's spin polarisation is 94%, in favour of the majority spin.", "The remaining notes are on the crystal's structure and ground state.", "The crystal's relaxation moved far from the starting structure.", "The crystal's relaxation began in space group I-4m2 with 4 atoms in the primitive cell, and ended within 0.03 Å of the higher symmetry of space group F-43m."]}, "run_times": {"this_property": ["r²SCAN single point with band energies, 3 runs (4 atoms, 4,500 k-points, spin-polarised): from 14 s (bands at 163 k-points) to 16 s (bands at 349 k-points) on 16 vCPUs (AMD EPYC), summing to 45 s.", "BoltzTraP2, band interpolation and Boltzmann transport, 2 runs (4 atoms, 8 bands): 20 s (163 irreducible k-points) and 24 s (349 irreducible k-points) on 4 vCPUs (AMD EPYC).", "Together these used 15 vCPU-minutes."]}}